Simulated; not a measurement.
{"formula": "Ba2Mg6Sn3", "space_group": "P-62m", "property": "plasma frequency and Fermi velocity", "method": {"name": "r²SCAN", "program": "The DFT code and BoltzTraP2 26.3.1", "known_error": "In our tests on 28 metals, its plasma frequencies missed the measured ones by 13% in the median and were mostly too high, most of all in the magnets Fe and FeSn, at 1.7 and 2.6 times the measured."}, "notes": ["BoltzTraP2 interpolated the bands from 80 irreducible k-points. The sums over the Fermi surface are at 300 K, without spin–orbit coupling. The plasma frequency is Drude's, unscreened. All electrons are taken to have one mean free path λ, which isn't calculated. Correlations that make electrons heavier are left out."], "structure": {"cell": {"a": 8.84, "c": 4.839}, "sites": [["Ba", "2c", "1/3", "2/3", 0], ["Mg", "3f", 0.1952, 0, 0], ["Mg", "3g", 0.7102, 0, 0.5], ["Sn", "3g", 0.3708, 0, 0.5]], "relaxed_in": "r²SCAN", "starting_structure": "a calculated one from the Alexandria database"}, "values": {"plasma_frequency_eV": 2.08, "rms_fermi_velocity_1e5_m_per_s": 3.82, "resistivity_times_mean_free_path_1e-16_ohm_m2": 45.6, "lowest_plasma_frequency_eV": 1.48, "highest_plasma_frequency_eV": 2.94, "resistivity_times_mean_free_path_along_best_axis_1e-16_ohm_m2": 23.6, "resistivity_times_mean_free_path_along_worst_axis_1e-16_ohm_m2": 85.6}, "ground_state": {"method": "r²SCAN", "program": "dft", "energy_above_hull_meV_per_atom": 28, "magnetic_order": "none"}, "notes_on_the_results": {"notes": ["The plasma frequency is 1.48 eV in the ab plane and 2.94 along c, with a root mean square of 2.08. On their own k-mesh, these sums have 0.34 states per eV and atom at the Fermi level.", "The resistivity times λ is 85.6 × 10⁻¹⁶ Ω m² in the ab plane and 23.6 along c, with a harmonic mean of 45.6."]}, "run_times": {"this_property": ["r²SCAN single point with band energies (11 atoms, 200 k-points, bands at 36 k-points): 27 s on 4 vCPUs (AMD EPYC).", "r²SCAN single point with band energies, 2 runs (11 atoms, 200 k-points): 13 s (bands at 80 k-points) and 24 s (bands at 320 k-points) on 16 vCPUs (AMD EPYC).", "BoltzTraP2, band interpolation and Boltzmann transport, 2 runs (11 atoms, 3 bands): 2 s (36 irreducible k-points) and 2 s (80 irreducible k-points) on 4 vCPUs (AMD EPYC).", "Together these used 12 vCPU-minutes."]}}